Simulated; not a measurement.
{"formula": "Ni3Si", "space_group": "Pm-3m", "property": "the elastic constants, and the bulk, shear and Young's moduli", "method": {"name": "small strains, starting from the crystal as relaxed in MS2", "program": "VASP 6.6.1", "run_in": "MS2", "as_run": ["VASP strained the relaxed crystal, in MS2."], "in_general": "The cell is strained slightly along each independent direction, its atoms are relaxed, and the elastic constants are read from the stresses, in the ground state's own method and magnetic order. The moduli are Hill's means for a dense polycrystal at 0 K. They say how a perfect crystal gives at first, and nothing of when it yields or breaks. Our DFT code, VASP or ABINIT gives the forces and stresses, and our own scripts fit the constants to them. Outside our DFT code they also relax the atoms, and they correct VASP's stress for its cutoff.", "caveats": ["In our tests on magnetic metals, MS2's runs in VASP on one structure settled in states up to 0.17 eV per atom apart."]}, "notes": ["VASP strained the relaxed crystal, in MS2."], "values": {"bulk_modulus_in_GPa": 242, "shear_modulus_in_GPa": 118, "Young's_modulus_in_GPa": 305}, "structure": {"cell": {"a": 3.458}, "sites": [["Ni", "3c", 0, 0.5, 0.5], ["Si", "1a", 0, 0, 0]], "relaxed_in": "MS2", "starting_structure": "a calculated one from the Materials Project"}, "notes_on_the_results": {"notes": ["Elastic constants in GPa (atoms relaxed under strains of about 2%): C₁₁ = 360, C₁₂ = 183, C₄₄ = 143.", "A polycrystal, by Hill's mean: bulk modulus 242 GPa, shear modulus 118 GPa, Young's modulus 305 GPa, Poisson's ratio 0.29."]}, "run_times": {"this_calculation": ["The learned potential PET-OMat, finite-difference Hessian to precondition DFT's relaxation, 3 runs (4 atoms): 1 s each on 4 vCPUs (AMD EPYC), summing to 3 s.", "VASP, MS2 relaxation in a fixed cell for the elastic constants, 2 runs (4 atoms, 21×21×21 k-mesh, spin-polarised, 1 step): 21 to 47 min each on 32 vCPUs (AMD EPYC).", "VASP, MS2 relaxation in a fixed cell for the elastic constants (4 atoms, 21×21×21 k-mesh, spin-polarised, 1 step): 5.0 min on 16 vCPUs (Intel Xeon).", "Together these used 37 vCPU-hours."]}}